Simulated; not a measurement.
{"material": "amorphous Ge₃₁Ga₂₄Sb₁₀Te₃₅", "family": "selector and phase-change alloys", "design": {"base": "Te", "second": "Ga", "second_percent": 24, "third": "Sb", "third_percent": 10, "fourth": "Ge", "fourth_percent": 31}, "nominal_atomic_percent": {"Ga": 24.0, "Ge": 31.0, "Sb": 10.0, "Te": 35.0}, "method": "One cell of this glass, which learned potentials quenched from the melt and DFT then relaxed. One cell's values scatter about the glass's. The melts were cooled under a load, which was chosen to bring six trial glasses near their measured densities. So fast a quench leaves more disorder than a real glass has, and the composition may really crystallise or unmix. VASP then calculated the cells in r²SCAN+rVV10 at one k-point, without spin. A cell counts as relaxed if no force is over 0.15 eV/Å. A learned potential proposes how the ions follow a strain or a field, and directions in which it slides are pinned. That can leave one cell's modulus a fifth too high. The moduli are Voigt's averages, an upper bound. Neighbours are counted within 0.4 Å of the sum of their covalent radii but not across four-membered rings, and their means are over the atoms. The mean bond length averages each kind of bond's median. The formation energy is from the elements' crystals and molecules, whose runs had their own cutoff and k-meshes, with no correction. The electrons' responses are plain r²SCAN's. The spectrum is of independent electrons on a finer mesh, with the empty bands raised by HSE06's shift. Tauc's line is fitted where α is 100,000 to 400,000 per cm. The index is at 1550 nm, from that spectrum alone. The index leaves out the defects' absorption, below the Tauc gap or under 0.25 eV in r²SCAN. A nearly gapless cell's index can be a fifth from the others'.", "check_against_measurements": {"summary": "Against measurements on chalcogenide films and glasses, this method's mean error, and its root-mean-square error in a change, were: density 3% low and 4% (32 cases, and 1 with no value); Young's modulus 14% low and 20% (32 cases); index 7% high and 11% (18 cases); dielectric constant κ 4% high and 24% (8 cases, and 2 with no value); Tauc gap 22% low and 29% (27 cases). Over amorphous materials of all sorts, they were 1% high and 2% for 50 bond lengths, and 1% high and 13% for 53 coordination numbers. Between like materials the Tauc gap did no better than predicting no change. There were too few cases to judge dielectric constant κ. No formation energy or thermal conductivity was compared.", "properties": {"density": {"bar": "met", "least_change_taken_as_resolved": "10%"}, "Young's modulus": {"bar": "missed, with an error in a change of 20%, against a bar of 13% and 44% for predicting no change", "least_change_taken_as_resolved": "22%"}, "refractive index": {"bar": "missed, with an error in a change of 11%, against a bar of 3.5% and 22% for predicting no change", "least_change_taken_as_resolved": "13%"}, "mean bond length": {"bar": "missed, with an error in a change of 2.7% among films, against a bar of 2% and 22% for predicting no change", "least_change_taken_as_resolved": "4%"}, "mean coordination number": {"bar": "missed, with an error in a change of 13% (15% among films), against a bar of 10% and 69% for predicting no change", "least_change_taken_as_resolved": "17%"}}, "failed": {"Tauc gap, between like materials": "an error in a change of 29%, against a bar of 9% and 24% for predicting no change"}}, "atoms_in_the_cell": {"Ga": 24, "Ge": 31, "Sb": 10, "Te": 35}, "density_g_per_cm3": 5.455, "youngs_modulus_gpa": 42.505, "mean_coordination": 3.42, "mean_bond_length_angstrom": 2.625, "formation_energy_ev_per_atom": -0.064, "bulk_modulus_gpa": 29.999, "shear_modulus_gpa": 16.816, "failures": [], "structure_from_the_learned_potential": {"cubic_cell_side_angstrom": 14.236, "positions_angstrom": {"Ga": [[13.169, 12.167, 3.619], [7.435, 6.705, 11.882], [13.755, 1.38, 1.95], [10.393, 8.697, 12.938], [10.903, 1.958, 4.008], [9.297, 0.995, 7.126], [8.81, 11.051, 7.99], [3.79, 9.694, 3.661], [11.214, 0.389, 0.042], [3.003, 2.707, 5.92], [7.86, 8.819, 0.649], [8.309, 9.696, 4.43], [1.705, 7.114, 6.253], [3.9, 5.309, 10.88], [4.992, 4.185, 2.433], [7.219, 12.298, 13.888], [0.987, 1.495, 12.222], [3.489, 12.677, 6.718], [11.995, 4.291, 12.335], [5.253, 0.044, 1.484], [7.291, 3.198, 5.473], [9.004, 1.542, 11.156], [6.413, 3.422, 8.722], [2.251, 9.267, 13.372]], "Ge": [[2.196, 9.67, 9.473], [12.668, 10.304, 7.764], [0.427, 8.179, 10.24], [3.212, 12.328, 11.826], [1.086, 7.205, 2.169], [4.592, 6.019, 0.742], [10.782, 10.563, 9.324], [3.043, 3.002, 3.456], [12.977, 5.862, 14.054], [3.058, 8.839, 7.321], [1.023, 13.307, 12.571], [0.235, 13.571, 0.687], [5.919, 10.182, 4.797], [5.437, 5.595, 12.728], [0.697, 4.459, 9.476], [6.752, 3.525, 12.968], [1.635, 6.166, 10.868], [12.452, 5.522, 4.328], [14.206, 9.464, 12.351], [13.612, 7.298, 5.574], [0.959, 3.295, 2.169], [12.642, 8.44, 13.983], [12.047, 10.781, 5.371], [12.246, 8.719, 4.077], [1.014, 5.584, 13.146], [13.768, 5.299, 2.197], [1.207, 0.186, 9.079], [1.332, 12.428, 2.554], [13.728, 11.74, 11.379], [10.339, 14.165, 9.942], [2.455, 7.074, 0.173]], "Sb": [[0.464, 11.66, 8.879], [11.073, 12.088, 11.453], [13.81, 9.4, 2.035], [10.394, 6.933, 3.406], [10.726, 8.153, 10.358], [12.826, 7.674, 8.173], [4.017, 9.86, 11.459], [5.611, 8.316, 6.65], [8.21, 7.202, 9.412], [6.749, 9.633, 8.876]], "Te": [[9.522, 10.08, 2.151], [5.89, 12.577, 5.826], [6.538, 2.415, 1.205], [2.418, 2.628, 10.251], [9.603, 11.767, 5.543], [6.952, 12.468, 2.192], [8.0, 13.505, 8.744], [5.742, 8.105, 1.862], [3.027, 7.053, 3.946], [11.339, 2.592, 1.498], [2.07, 3.241, 13.986], [12.151, 12.328, 0.931], [8.536, 1.001, 4.561], [6.671, 5.255, 4.133], [3.109, 10.86, 1.361], [1.695, 0.392, 6.428], [9.208, 7.63, 5.84], [12.531, 1.618, 12.208], [8.813, 3.616, 7.683], [5.04, 5.578, 8.618], [2.054, 10.67, 5.658], [8.739, 0.253, 13.469], [12.36, 4.361, 9.675], [11.759, 0.395, 7.823], [13.054, 0.43, 4.351], [5.054, 13.706, 13.088], [11.925, 3.522, 5.802], [1.294, 4.523, 6.882], [3.226, 0.322, 3.116], [6.323, 1.896, 10.862], [7.837, 10.136, 12.593], [9.044, 6.65, 14.033], [9.308, 4.026, 11.901], [3.715, 13.432, 9.408], [5.347, 1.886, 6.809]]}}, "structure_relaxed_by_dft": {"cubic_cell_side_angstrom": 14.301, "positions_angstrom": {"Ga": [[13.243, 12.286, 3.672], [7.311, 6.893, 12.0], [13.797, 1.426, 1.857], [10.412, 8.762, 13.026], [10.911, 1.948, 3.979], [9.327, 0.976, 7.158], [8.824, 11.145, 8.009], [3.87, 9.681, 3.611], [11.213, 0.414, 0.015], [3.03, 2.643, 5.96], [7.827, 8.885, 0.63], [8.357, 9.718, 4.472], [1.675, 7.129, 6.253], [3.968, 5.279, 11.05], [4.948, 4.149, 2.48], [7.169, 12.499, 13.877], [1.039, 1.534, 12.284], [3.54, 12.669, 6.781], [12.091, 4.292, 12.302], [5.212, 0.011, 1.55], [7.29, 3.165, 5.48], [9.136, 1.734, 11.163], [6.463, 3.51, 8.787], [2.288, 9.283, 13.428]], "Ge": [[2.18, 9.687, 9.53], [12.731, 10.312, 7.83], [0.415, 8.186, 10.328], [3.254, 12.373, 11.91], [1.088, 7.236, 2.143], [4.63, 5.994, 0.766], [10.805, 10.6, 9.347], [2.996, 2.961, 3.487], [13.047, 5.83, 14.096], [3.063, 8.828, 7.37], [1.02, 13.364, 12.574], [0.189, 13.649, 0.616], [5.945, 10.207, 4.841], [5.558, 5.457, 12.861], [0.871, 4.462, 9.486], [7.292, 3.628, 13.188], [1.709, 6.222, 10.928], [12.501, 5.526, 4.322], [14.289, 9.493, 12.449], [13.611, 7.257, 5.691], [0.96, 3.318, 2.139], [12.693, 8.409, 14.036], [12.144, 10.828, 5.415], [12.374, 8.741, 4.138], [1.038, 5.611, 13.195], [13.837, 5.326, 2.186], [1.153, 0.143, 9.087], [1.256, 12.493, 2.491], [13.765, 11.765, 11.438], [10.373, 14.243, 10.024], [2.512, 7.091, 0.165]], "Sb": [[0.437, 11.689, 8.94], [11.101, 12.101, 11.502], [13.858, 9.412, 1.997], [10.453, 7.027, 3.456], [10.682, 8.169, 10.452], [12.836, 7.634, 8.318], [4.059, 9.912, 11.516], [5.606, 8.31, 6.667], [8.135, 7.262, 9.487], [6.759, 9.716, 8.872]], "Te": [[9.505, 10.134, 2.136], [5.892, 12.655, 5.762], [6.459, 2.316, 1.391], [2.63, 2.672, 10.384], [9.675, 11.791, 5.552], [6.895, 12.432, 2.134], [7.997, 13.595, 8.79], [5.768, 8.113, 1.927], [3.002, 7.07, 3.943], [11.318, 2.633, 1.458], [2.153, 3.276, 14.045], [12.145, 12.405, 0.903], [8.564, 0.943, 4.578], [6.599, 5.251, 4.215], [3.088, 10.938, 1.382], [1.729, 0.3, 6.453], [9.236, 7.614, 5.911], [12.604, 1.581, 12.237], [8.841, 3.639, 7.644], [5.034, 5.643, 8.724], [2.096, 10.697, 5.709], [8.746, 0.404, 13.504], [12.606, 4.283, 9.639], [11.786, 0.282, 7.864], [13.149, 0.512, 4.296], [4.952, 13.947, 13.168], [11.892, 3.534, 5.792], [1.344, 4.466, 6.883], [3.166, 0.242, 3.133], [6.473, 2.096, 10.985], [7.766, 10.265, 12.656], [9.025, 6.701, 14.092], [9.607, 4.322, 11.403], [3.699, 13.486, 9.472], [5.38, 1.89, 6.898]]}}, "run_times": ["melt and quench on a learned NEP in LAMMPS, and an anneal on PET-MAD-S 1.6, 6 runs (100 atoms): 699 to 1,047 s each on 4 vCPUs (Intel Xeon).", "r²SCAN+rVV10 relaxation in VASP, 6 runs (100 atoms): 381 to 751 s each on 16 vCPUs (AMD EPYC, Intel Xeon).", "r²SCAN response to a field in VASP, with no result, 2 runs: 67 to 87 s each on 16 vCPUs (AMD EPYC, Intel Xeon).", "r²SCAN+rVV10 elastic constants in VASP, 6 runs (100 atoms): 578 to 1,716 s each on 16 vCPUs (AMD EPYC, Intel Xeon).", "HSE06 levels in VASP, 4 runs (100 atoms): 145 to 227 s each on 16 vCPUs (AMD EPYC, Intel Xeon).", "r²SCAN optical spectrum in VASP, 4 runs (100 atoms): 346 to 514 s each on 16 vCPUs (AMD EPYC, Intel Xeon).", "r²SCAN response to a field in VASP, 2 runs (100 atoms): 1,538 to 3,408 s each on 16 vCPUs (AMD EPYC, Intel Xeon).", "r²SCAN+rVV10 force constants in VASP, 2 runs (100 atoms): 616 to 625 s each on 16 vCPUs (AMD EPYC)."]}